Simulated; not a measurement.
{"formula": "MgZn3Se4", "space_group": "P-43m", "property": "a dopant's or impurity's charge states, levels and formation energy", "of": {"defect": "Ge on Zn's site"}, "series": ["Guests on Zn's site in MgZn3Se4 (P-43m)", "Ge on Zn's site in different crystals"], "results": {"r²SCAN": {"method": {"name": "r²SCAN supercell at one k-point, searched from several starting structures in PBEsol, corrected for its size, and set against HSE06's band edges, with the energies of the states that are stable or nearly so from a larger supercell of 96 atoms", "program": "VASP 6.6.1 for the supercells and the alignment of the band edges, and our DFT code for the host's permittivities, gap in HSE06 and competing phases, with our own scripts for the search, the relaxations and the size correction", "known_error": "As it's run here, against 16 measured levels of s and p elements on a site (12 in Si or Ge), this method was 0.09 eV off on average, or 7% of the gap (34% at worst), where guessing mid-gap is 31% off. That passed our mark. It gave no value for 2 more. The tests of the method as it's run here weren't blind: the calculation, and our rules for which values count, were refined after results on those cases had been seen, though nothing was fitted to them. Formation energies were checked only for 8 interstitial 3d metals in Si, and were 0.43 eV (16%) from measured ones on average, and mostly too low.", "formation_energies": "They are VASP's, all raised by 0.01 eV, which is our DFT code's difference from it on single points at a charge of +1, each with its own elements. That is because VASP's PAW files here are lighter."}, "values": {"host_band_gap_in_HSE06_eV": 2.64, "stable_charges": [2, 1, 0], "transition_levels": [{"charges": "+2/+1", "above_valence_band_eV": 1.05, "below_conduction_band_eV": 1.59}, {"charges": "+1/0", "above_valence_band_eV": 1.35, "below_conduction_band_eV": 1.29}], "formation_energy_with_fermi_level_at_valence_band_top_eV": {"+2": -1.25, "+1": -0.2, "0": 1.15, "-1": 4.28, "-2": 7.18}, "formation_energy_with_fermi_level_in_mid_gap_eV": 1.12, "growth_for_these_energies": {"favours_the_defect": "most", "chemical_potentials_from_elements_at_0_K_eV": {"Ge": 0.0, "Zn": -1.18}, "in_equilibrium_with": ["the phases into which the crystal would decompose, in its place", "elemental Ge", "solid ZnSe from the Materials Project", "solid Mg₂GeSe₄ from the Materials Project", "solid MgSe from the Materials Project"]}, "unpaired_electrons": {"+2": 0, "+1": 1, "0": 0}, "capture_of_a_carrier": {"charge_before": 0, "captures": "hole", "zero_phonon_line_eV": 1.35, "relaxation_energy_eV": 0.41, "mean_phonon_energy_meV": 21, "huang_rhys_factor": 19.5, "classical_barrier_to_nonradiative_capture_eV": 0.54, "emission_peak_if_radiative_eV": 0.94, "emission_width_at_300_K_eV": 0.35}}, "bader_charges": {"method": "Bader's partition of r²SCAN's density in our DFT code, on VASP's structures and spins, in units of e. They are usually much smaller than formal charges.", "by_the_cell's_charge": {"+2": {"guest": 1.08, "atom_that_it_replaces": 0.84, "nearest_neighbours": [{"element": "Se", "count": 4, "mean_charge": -0.85, "in_the_perfect_crystal": -1.04}]}, "+1": {"guest": 0.84, "atom_that_it_replaces": 0.84, "nearest_neighbours": [{"element": "Se", "count": 4, "mean_charge": -0.91, "in_the_perfect_crystal": -1.04}]}, "0": {"guest": 0.73, "atom_that_it_replaces": 0.84, "nearest_neighbours": [{"element": "Se", "count": 4, "mean_charge": -1.02, "in_the_perfect_crystal": -1.04}]}}}, "second_code": {"method": "Our DFT code repeated the stable states in r²SCAN as single points on VASP's structures and spins, with its own PAW files and its own energies of the elements. It then searched each for a lower electronic state, with the spin free and the atoms held. The structures, the band edges, any change in a larger supercell and any hydrogen-like estimate are taken from the first calculation, so those aren't checked.", "levels_above_valence_band": {"(+2/+1)": {"VASP_eV": 1.05, "dft_eV": 1.07, "difference_as_percent_of_the_gap": 0.8}, "(+1/0)": {"VASP_eV": 1.35, "dft_eV": 1.36, "difference_as_percent_of_the_gap": 0.6}}, "formation_energy_from_the_elements_in_mid_gap": {"VASP_eV": 2.28, "dft_eV": 2.29, "difference_as_percent": 0.6}, "search_by_charge": {"+2": "It found no state more than 0.05 eV lower.", "+1": "It found no state more than 0.05 eV lower.", "0": "It found no state more than 0.05 eV lower."}}, "g0w0": {"method": "Our DFT code ran G₀W₀ from r²SCAN, without spin–orbit coupling, on the host's own cell, with a k-mesh of 3×3×3, and on the defect's closed shells, with the supercell's 48 sites and one k-point. A closed shell's quasiparticle gives the level with the atoms held, and our own code corrects that for the cell's size, taking its charge as a point. VASP's energy of the relaxation that follows is added where an electron leaves, and subtracted where one arrives. A level that takes several electrons at once is the mean of its steps. These levels weren't converged in the cell's size or checked against measurements, and a d or f level can depend strongly on the functional from which G₀W₀ starts.", "host's_gap_eV": 3.07, "levels": {"(+2/+1)": {"r²SCAN's_level_as_percent_of_HSE06's_gap": 40, "G₀W₀'s_level_above_its_valence_band_eV": 1.41, "as_percent_of_its_gap": 46, "steps": [{"from_charge": 2, "to_charge": 1, "G₀W₀'s_level_with_the_atoms_held_eV": 2.08, "r²SCAN's_relaxation_energy_eV": 0.66, "change_in_a_larger_supercell_eV": -0.01}]}, "(+1/0)": {"r²SCAN's_level_as_percent_of_HSE06's_gap": 51, "G₀W₀'s_level_above_its_valence_band_eV": 1.57, "as_percent_of_its_gap": 51, "steps": [{"from_charge": 0, "to_charge": 1, "G₀W₀'s_level_with_the_atoms_held_eV": 1.17, "r²SCAN's_relaxation_energy_eV": 0.41, "change_in_a_larger_supercell_eV": -0.01}]}}}}, "HSE06": {"method": {"name": "HSE06 supercell at one k-point, with the atoms relaxed from where r²SCAN left them after a search in PBEsol, and corrected for its size, with r²SCAN's changes of energy in a larger supercell of 96 atoms", "program": "Our DFT code, after the semilocal runs in VASP 6.6.1, with our own scripts for the search, the relaxations and the size correction", "known_error": "As it's run here, against 18 measured levels of s and p elements on a site (13 in Si or Ge), this method was 0.08 eV off on average, or 9% of the gap (36% at worst), and mostly too high, where guessing mid-gap is 32% off. That passed our mark. The tests of the method as it's run here weren't blind: the calculation, and our rules for which values count, were refined after results on those cases had been seen, though nothing was fitted to them."}, "values": {"host_band_gap_eV": 2.64, "stable_charges": [2, 1, 0], "transition_levels": [{"charges": "+2/+1", "above_valence_band_eV": 1.2, "below_conduction_band_eV": 1.44}, {"charges": "+1/0", "above_valence_band_eV": 1.39, "below_conduction_band_eV": 1.25}], "capture_of_a_carrier": {"charge_before": 0, "captures": "hole", "zero_phonon_line_eV": 1.39, "relaxation_energy_eV": 0.43, "mean_phonon_energy_meV": 22, "huang_rhys_factor": 19.3, "classical_barrier_to_nonradiative_capture_eV": 0.54, "emission_peak_if_radiative_eV": 0.96, "emission_width_at_300_K_eV": 0.36}}}, "DD-RSH-CAM": {"method": {"name": "DD-RSH-CAM supercell at one k-point, with the atoms relaxed from where r²SCAN left them after a search in PBEsol, and corrected for its size, with r²SCAN's changes of energy in a larger supercell of 96 atoms", "program": "Our DFT code, after the semilocal runs in VASP 6.6.1, with our own scripts for the search, the relaxations and the size correction", "known_error": "As it's run here, against 16 measured levels of s and p elements on a site (13 in Si or Ge), this method was 0.10 eV off on average, or 10% of the gap (42% at worst), and mostly too high, where guessing mid-gap is 31% off. That passed our mark. It gave no value for 2 more. The tests of the method as it's run here weren't blind: the calculation, and our rules for which values count, were refined after results on those cases had been seen, though nothing was fitted to them."}, "values": {"host_band_gap_eV": 3.37, "stable_charges": [2, 1, 0], "transition_levels": [{"charges": "+2/+1", "above_valence_band_eV": 1.66, "below_conduction_band_eV": 1.71}, {"charges": "+1/0", "above_valence_band_eV": 1.85, "below_conduction_band_eV": 1.52}]}}}, "formation_energy_from_the_elements_in_mid_gap": {"about": "The guest comes from its element at 0 K, and any atom that it replaces returns to its own, so no compound limits their chemical potentials. The Fermi level is in the middle of HSE06's gap, and each method has its own lowest charge there. The elements have r²SCAN's structures and magnetic orders in each method, but for weak moments and moves worth under 0.05 eV, and any change that r²SCAN found in a larger supercell is added in each. Unless it's noted otherwise, the r²SCAN and rev-vdW-DF2 values are VASP's, shifted by our DFT code's difference from it on single points in r²SCAN. The HSE06 value comes from the same code and supercells as its levels, with no dispersion forces. The rev-vdW-DF2 value comes from single points in VASP on r²SCAN's structures and spins, at each charge within 0.5 eV of the lowest in r²SCAN. HSE06's and rev-vdW-DF2's formation energies haven't been checked against measurements. The charge in mid-gap is +1 in r²SCAN, +1 in HSE06, 0 in rev-vdW-DF2.", "r²SCAN": {"program": "VASP, shifted towards our DFT code", "charge": 1, "energy_eV": 2.29}, "HSE06": {"program": "our DFT code", "charge": 1, "energy_eV": 2.37, "by_charge_with_fermi_level_at_valence_band_top_eV": {"+2": -0.14, "+1": 1.05, "0": 2.44}}, "rev-vdW-DF2": {"program": "VASP, shifted towards our DFT code", "charge": 0, "energy_eV": 1.84}, "agreement": {"on_the_sign": "they agree", "spread_eV": 0.53, "spread_as_percent_of_the_mean_size": 24}}, "explaining_quantities": {"about": "These are for the first supercell, and the charges that came out stable, except those whose energy is only an estimate. Each functional relaxes from the last one's structure, and stops once it's predicted to gain under 8 meV more (16 in r²SCAN, after its first step), so distances may be a few hundredths of an Å off its own minimum, or still the last one's. One k-point can split bonds that should be equal, by as much as 6% for a soft centre in a narrow gap, and so a splitting of that size doesn't show a real distortion. A guest's move off its site may be false too. Orbitals are Kohn–Sham ones at the supercell's one k-point, which misses the band edges, and count from that functional's own valence-band top with no correction for the cell's charge, so they aren't transition levels. The nearest atoms needn't all be bonded.", "host_band_edges_on_r²SCAN's_structure_with_the_mean_potentials_aligned": {"r²SCAN": {"valence_band_top_eV": 0.0, "conduction_band_bottom_eV": 2.12}, "HSE06": {"valence_band_top_eV": -0.35, "conduction_band_bottom_eV": 2.29}}, "host_static_permittivity_in_r²SCAN_principal_values": [8.8, 8.8, 8.8], "r²SCAN": {"moments_and_shares": "within VASP's atomic spheres", "nearest_atoms_of_the_replaced_atom_Å": {"Se": [2.46, 2.46, 2.47, 2.47]}, "by_charge": {"+2": {"nearest_atoms_Å": {"Se": [2.39, 2.39, 2.4, 2.4]}, "guest_off_its_site_Å": 0.02, "largest_move_of_a_host_atom_Å": 0.13, "the_cell's_moment_μB": 0, "highest_filled_orbital": {"eV": -0.52, "percent_on_the_guest": 0}, "lowest_empty_orbital": {"eV": 1.59, "percent_on_the_guest": 29}}, "+1": {"no_atom_moved_in_this_functional": true, "nearest_atoms_Å": {"Se": [2.56, 2.57, 2.57, 2.57]}, "guest_off_its_site_Å": 0.0, "largest_move_of_a_host_atom_Å": 0.11, "the_cell's_moment_μB": 1, "moment_on_the_guest_μB": 0.16, "highest_filled_orbital": {"eV": 0.86, "percent_on_the_guest": 25}, "lowest_empty_orbital": {"eV": 1.34, "percent_on_the_guest": 26}}, "0": {"no_atom_moved_in_this_functional": true, "nearest_atoms_Å": {"Se": [2.68, 2.69, 2.69, 2.7]}, "guest_off_its_site_Å": 0.02, "largest_move_of_a_host_atom_Å": 0.24, "the_cell's_moment_μB": 0, "highest_filled_orbital": {"eV": 1.02, "percent_on_the_guest": 22}, "lowest_empty_orbital": {"eV": 3.3, "percent_on_the_guest": 33}}}}, "HSE06": {"moments_and_shares": "Hirshfeld's and Voronoi's, in our DFT code", "nearest_atoms_of_the_replaced_atom_Å": {"Se": [2.46, 2.46, 2.47, 2.47]}, "by_charge": {"+2": {"nearest_atoms_Å": {"Se": [2.4, 2.4, 2.4, 2.4]}, "guest_off_its_site_Å": 0.02, "largest_move_of_a_host_atom_Å": 0.12, "the_cell's_moment_μB": 0, "highest_filled_orbital": {"eV": -0.56, "percent_on_the_guest": 0}, "lowest_empty_orbital": {"eV": 2.25, "percent_on_the_guest": 21}}, "+1": {"nearest_atoms_Å": {"Se": [2.53, 2.53, 2.53, 2.53]}, "guest_off_its_site_Å": 0.0, "largest_move_of_a_host_atom_Å": 0.07, "the_cell's_moment_μB": 1, "moment_on_the_guest_μB": 0.17, "highest_filled_orbital": {"eV": 1.21, "percent_on_the_guest": 19}, "lowest_empty_orbital": {"eV": 2.07, "percent_on_the_guest": 20}}, "0": {"nearest_atoms_Å": {"Se": [2.67, 2.67, 2.68, 2.68]}, "guest_off_its_site_Å": 0.02, "largest_move_of_a_host_atom_Å": 0.23, "the_cell's_moment_μB": 0, "highest_filled_orbital": {"eV": 1.19, "percent_on_the_guest": 17}, "lowest_empty_orbital": {"eV": 3.87, "percent_on_the_guest": 28}}}}, "DD-RSH-CAM": {"moments_and_shares": "Hirshfeld's and Voronoi's, in our DFT code", "nearest_atoms_of_the_replaced_atom_Å": {"Se": [2.47, 2.47, 2.47, 2.47]}, "by_charge": {"+2": {"nearest_atoms_Å": {"Se": [2.37, 2.37, 2.37, 2.37]}, "guest_off_its_site_Å": 0.01, "largest_move_of_a_host_atom_Å": 0.11, "the_cell's_moment_μB": 0, "highest_filled_orbital": {"eV": -0.55, "percent_on_the_guest": 0}, "lowest_empty_orbital": {"eV": 3.01, "percent_on_the_guest": 21}}, "+1": {"nearest_atoms_Å": {"Se": [2.53, 2.53, 2.53, 2.53]}, "guest_off_its_site_Å": 0.0, "largest_move_of_a_host_atom_Å": 0.07, "the_cell's_moment_μB": 1, "moment_on_the_guest_μB": 0.18, "highest_filled_orbital": {"eV": 1.39, "percent_on_the_guest": 20}, "lowest_empty_orbital": {"eV": 2.72, "percent_on_the_guest": 21}}, "0": {"nearest_atoms_Å": {"Se": [2.65, 2.66, 2.66, 2.67]}, "guest_off_its_site_Å": 0.02, "largest_move_of_a_host_atom_Å": 0.21, "the_cell's_moment_μB": 0, "highest_filled_orbital": {"eV": 1.44, "percent_on_the_guest": 18}, "lowest_empty_orbital": {"eV": 4.51, "percent_on_the_guest": 27}}}}}, "structure": {"host": {"relaxed_in": "r²SCAN", "relaxed_by": "our DFT code", "cell": {"a": 5.738}, "sites": [["Mg", "1a", 0, 0, 0], ["Zn", "3c", 0, 0.5, 0.5], ["Se", "4e", 0.2562, 0.2562, 0.2562]], "starting_structure": "an ordered model of a disordered alloy, made by putting other elements into a structure from the Materials Project or the Crystallography Open Database and relaxing it with the learned potential PET-OMat"}, "defect_in_r²SCAN": {"supercell_vectors_Å": [[-5.738, -5.738, 5.738], [-5.738, 5.738, 5.738], [-5.738, 0.0, -11.475]], "the_16_nearest_atoms_from_the_guest_by_charge_Å": {"+2": [["Se", -1.43, 1.35, -1.36], ["Se", 1.43, 1.35, 1.36], ["Se", 1.43, -1.35, -1.36], ["Se", -1.44, -1.35, 1.36], ["Mg", -0.06, -2.89, -2.89], ["Mg", 0.06, -2.89, 2.89], ["Mg", 0.04, 2.88, -2.9], ["Mg", -0.05, 2.88, 2.91], ["Zn", 2.89, -2.92, 0.11], ["Zn", -2.89, -2.92, -0.11], ["Zn", 2.92, 2.9, -0.07], ["Zn", -2.92, 2.9, 0.07], ["Zn", -2.91, 0.09, 2.92], ["Zn", 2.91, 0.09, -2.92], ["Zn", 2.91, -0.1, 2.93], ["Zn", -2.92, -0.1, -2.93]], "+1": [["Se", -1.54, -1.46, 1.45], ["Se", -1.54, 1.45, -1.45], ["Se", 1.53, 1.45, 1.46], ["Se", 1.54, -1.46, -1.45], ["Mg", -0.03, -2.89, -2.9], ["Mg", 0.04, -2.89, 2.9], ["Mg", 0.02, 2.91, -2.9], ["Zn", -2.91, 0.04, 2.9], ["Mg", -0.02, 2.91, 2.91], ["Zn", 2.91, 0.03, -2.91], ["Zn", 2.92, 2.91, -0.03], ["Zn", -2.92, 2.91, 0.03], ["Zn", -2.91, -2.92, -0.05], ["Zn", -2.91, -0.04, -2.92], ["Zn", 2.92, -2.92, 0.05], ["Zn", 2.92, -0.04, 2.92]], "0": [["Se", 1.59, -1.54, -1.51], ["Se", -1.61, 1.51, -1.54], ["Se", -1.6, -1.56, 1.5], ["Se", 1.62, 1.53, 1.53], ["Zn", -2.91, -0.02, 2.87], ["Mg", 0.0, 2.9, 2.89], ["Mg", 0.01, -2.91, 2.89], ["Mg", 0.0, 2.9, -2.91], ["Mg", -0.01, -2.9, -2.91], ["Zn", -2.92, 2.9, -0.02], ["Zn", 2.92, -0.02, -2.9], ["Zn", 2.93, -0.01, 2.9], ["Zn", 2.93, 2.91, -0.01], ["Zn", -2.93, -0.02, -2.93], ["Zn", 2.93, -2.94, -0.01], ["Zn", -2.93, -2.95, -0.02]]}}}, "notes": {"on all the methods": ["Charges from +2 to −4 were calculated, in a supercell of 48 atoms whose images lie 9.9 Å apart. There, at one mean-value k-point, away from Γ, VASP relaxed 54 defect structures with PBEsol, and then, with r²SCAN, the best at each charge that the defect held. A relaxation stops, often at its first step in the second functional, once it is predicted to gain under 4 meV more in the first or 8 meV in the second (16 after its first step), and that gain is counted. One that runs out of steps may have up to 50 meV left. The size correction (after Kumagai and Oba) uses a static permittivity of 8.8. Of the structures in PBEsol, 24 began from random distortions, at charges of +2, +1, 0 and −1. Where PBEsol left other forms near the best there, the lowest few were relaxed in r²SCAN too. Last, ten in PBEsol began from the best structure of a nearby charge. That stage found no clearly lower state that is counted.", "Only the nearest neighbours are listed, so longer bonds may be left out.", "Every value leaves out spin–orbit coupling, which in r²SCAN narrows the host's gap by 0.12 eV (6%).", "The host was relaxed with its symmetry kept. On a coarser k-mesh that both codes took, VASP's gap with the supercell's PAW files differs from our DFT code's in HSE06 by −0.017 eV (−0.7%), and in DD-RSH-CAM by −0.040 eV (−1.2%).", "DD-RSH-CAM's share of exact exchange comes from the electronic permittivity in r²SCAN, and wasn't made self-consistent. Fitted to the screening in the random-phase approximation on r²SCAN's bands, its inverse range is 1.21 Å⁻¹.", "The search can still miss a lower structure. In 91 settled defects of a random sample, twelve further random starting structures at each charge that they held lowered the least energy at some Fermi level by over 0.1 eV in 11, in r²SCAN's first supercell. The median of those falls was 0.4 eV (17% of the gap), and the largest 1.9 eV. Counting unstable charges too, 27 of 424 states fell by over 0.1 eV. This record's values include no such further random structures.", "To scale any error here, 0.1 eV is 3.8% of this crystal's gap in HSE06. The tests and other runs of ours that the methods' notes cite mostly used earlier builds of the programs."], "on r²SCAN": ["Aligned by the mean electrostatic potential, HSE06's valence-band top lies 0.35 eV below r²SCAN's, and its conduction-band bottom 0.17 eV above r²SCAN's, whose gap is 2.12 eV with the supercell's settings. Unless it is said below, a deep level stays put while those edges move, so its depth changes by that edge's shift.", "With r²SCAN, VASP also relaxed the states that are stable or nearly so in a larger supercell, of 96 atoms whose images lie 14.1 Å apart, and corrected them likewise. That changed their energies by −0.02 eV at +2, −0.03 eV at +1 and −0.05 eV at 0. The results include those changes, while the structures and the relaxation that follows a capture are the first cell's. Any other charge takes the change of the nearest one that was repeated. Counting from the valence-band top, the first cell alone gave (+2/+1) at 1.06 eV; (+1/0) at 1.36 eV.", "No negative state was found to be stable in the gap (though the crossing (0/−1) lies only 0.49 eV inside the conduction band).", "At a charge of +2, it has 4 Se at 2.39 Å, where Zn had 4 Se at 2.46 Å. At a charge of +1, with one unpaired electron and 88% of the atoms' spin on one Ge and four Se, it has 4 Se at 2.57 Å, where Zn had 4 Se at 2.46 Å. At a charge of 0, it has 4 Se at 2.69 Å, where Zn had 4 Se at 2.46 Å.", "At a charge of −2 it or the atoms near it can rearrange, but the best such structure that was found misses being stable by 0.75 eV where it comes nearest: it has 1 Zn at 2.43 Å and 3 Se at 2.68 to 2.82 Å, where Zn had 4 Se at 2.46 Å (of which 1 Se is now 3.27 Å away), and lies 0.7 Å off the site, and one Zn atom has moved 1.2 Å towards the defect's site.", "These energies put the crystal 14 meV per atom above its competing phases of other formulas, which is within the functional's error, so it is taken as level with them, which narrows the chemical potentials' range or fixes them.", "At a charge of 0 the defect can capture a hole from the valence-band top, which frees 1.35 eV. The atoms then move, by 2.8 amu^½ Å in mass-weighted distance, and give 0.41 eV to phonons, so the emission peaks at 0.94 eV. Of that relaxation, 0.10 eV is the correction for the cell's size, mostly for the ions' polarisation beyond it. The motion and its forces are only those within the cell. By the forces that set off that motion, the phonons' mean energy is 21 meV, and so the Huang–Rhys factor is 19. That makes the band 0.22 eV wide at half its height in the cold, and 0.35 eV at 300 K. The two states' parabolas cross 0.54 eV up, which is the classical barrier to capture without light. Any error in HSE06's gap passes into these energies. Stiff modes rule the phonons' mean energy, so the Huang–Rhys factor is a lower bound. In our tests of an earlier version of this method in GaN, emission peaks were 0.15 to 0.9 eV too low, or 4 to 26% of its gap.", "With the Fermi level at the valence-band top, the formation energy is 10.94 eV at a charge of −3 and 15.04 eV at −4. By these runs those charges are never stable, and in a larger cell the defect may not keep them.", "With the Fermi level less than 0.63 eV above the valence-band top its energy is below zero, so it would form until it had pushed the Fermi level back.", "HSE06 often makes so wide a gap too narrow, by a few tenths of an eV or, in the widest, by over 2 eV, so levels may lie further from one edge or both than is given, and one just inside the true gap may be missed. The edges' error also passes into the formation energies of charged states, and of those with a shallow or localised carrier.", "The chemical potentials rest on energies at 0 K in r²SCAN, by our DFT code, of the elements, the host and any competing phases, each relaxed within its symmetry and searched for lower magnetic states in small cells. Those phases were picked from lists of known and predicted crystals by earlier calculations and learned potentials' estimates, so one may have been missed. Unmeasured cells that seem to be only the host with a little of the guest weren't counted."], "on HSE06": ["Our DFT code then relaxed the perfect cell and seven of the defect's structures in HSE06, on the same lattice. The perfect cell's atoms hardly moved. The valence-band top and the gap of 2.64 eV are HSE06's by our DFT code for the crystal's own cell, whose atoms were relaxed likewise, but on a k-mesh and with its symmetry kept. That hardly changed the gap.", "At each structure's end our DFT code searched for a lower electronic state, with the net spin free. The atoms were held in that search, so it can miss a state that is lower only once they have moved. For the states that count it found none more than 0.03 eV lower.", "With r²SCAN, VASP also relaxed the states that are stable or nearly so in a larger supercell, of 96 atoms whose images lie 14.1 Å apart, and corrected them likewise. That changed their energies by −0.02 eV at +2, −0.03 eV at +1 and −0.05 eV at 0. HSE06 wasn't run in that cell, and its energies at those charges are given the same changes. Any other charge takes the change of the nearest one that was repeated.", "As the Fermi level rises through the gap, the defect's charge goes from +2 to +1, then 0. (+2/+1) lies 1.20 eV above the valence-band top and 1.44 eV below the conduction-band bottom. (+1/0) lies 1.39 eV above the valence-band top and 1.25 eV below the conduction-band bottom. No negative state was found to be stable in the gap.", "Counting from the valence-band top, the study from r²SCAN's energies, in the same gap, has (+2/+1) at 1.05 eV; (+1/0) at 1.35 eV.", "At a charge of +2, it has 4 Se at 2.40 Å, where Zn had 4 Se at 2.46 Å. At a charge of +1, with one unpaired electron and 80% of the atoms' spin on one Ge and four Se, it has 4 Se at 2.53 Å, where Zn had 4 Se at 2.46 Å. At a charge of 0, it has 4 Se at 2.68 Å, where Zn had 4 Se at 2.46 Å.", "The defect's own relaxation in HSE06 gained 0.01 eV at +2, 0.01 eV at +1, 0.00 eV at 0, 0.01 eV at −1, 0.02 eV at −2, 0.02 eV at −3 and 0.02 eV at −4.", "At a charge of 0 the defect can capture a hole from the valence-band top, which frees 1.39 eV. The atoms then move, by 3.1 amu^½ Å in mass-weighted distance, and give 0.43 eV to phonons, so the emission peaks at 0.96 eV. Of that relaxation, 0.10 eV is the correction for the cell's size, mostly for the ions' polarisation beyond it. The motion and its forces are only those within the cell. By the forces that set off that motion, the phonons' mean energy is 22 meV, and so the Huang–Rhys factor is 19. That makes the band 0.23 eV wide at half its height in the cold, and 0.36 eV at 300 K. The two states' parabolas cross 0.54 eV up, which is the classical barrier to capture without light. Any error in HSE06's gap passes into these energies. Stiff modes rule the phonons' mean energy, so the Huang–Rhys factor is a lower bound. This hybrid's light, as it's calculated here, wasn't checked against measurement.", "The charge +1 is stable by only 0.09 eV, which is within this method's error, so it may not be stable at all. HSE06 often makes so wide a gap too narrow, by a few tenths of an eV or, in the widest, by over 2 eV, so levels may lie further from one edge or both than is given, and one just inside the true gap may be missed."], "on DD-RSH-CAM": ["Our DFT code then relaxed the perfect cell and seven of the defect's structures in DD-RSH-CAM, on the same lattice. The perfect cell's atoms moved by up to 0.02 Å, which gained 0.03 eV, and the defect's structures were given the same moves beforehand. The valence-band top and the gap of 3.37 eV are DD-RSH-CAM's by our DFT code for the crystal's own cell, whose atoms were relaxed likewise, but on a k-mesh and with its symmetry kept. That widened the gap by 0.01 eV. DD-RSH-CAM's share of exact exchange falls from 100% at short range to 17% at long range, which is the inverse of the crystal's electronic permittivity, and is half way between at 0.4 Å.", "At each structure's end our DFT code searched for a lower electronic state, with the net spin free. The atoms were held in that search, so it can miss a state that is lower only once they have moved. For the states that count it found none more than 0.03 eV lower.", "With r²SCAN, VASP also relaxed the states that are stable or nearly so in a larger supercell, of 96 atoms whose images lie 14.1 Å apart, and corrected them likewise. That changed their energies by −0.02 eV at +2, −0.03 eV at +1 and −0.05 eV at 0. DD-RSH-CAM wasn't run in that cell, and its energies at those charges are given the same changes. Any other charge takes the change of the nearest one that was repeated.", "No negative state was found to be stable in the gap (though the crossing (0/−1) lies only 0.20 eV inside the conduction band).", "Counting from the valence-band top, the study from r²SCAN's energies, in HSE06's gap of 2.6 eV, has (+2/+1) at 1.05 eV; (+1/0) at 1.35 eV. That puts (+2/+1) 1.59 eV and (+1/0) 1.29 eV below HSE06's conduction-band bottom.", "At a charge of +2, it has 4 Se at 2.37 Å, where Zn had 4 Se at 2.47 Å. At a charge of +1, with one unpaired electron and 81% of the atoms' spin on one Ge and four Se, it has 4 Se at 2.53 Å, where Zn had 4 Se at 2.47 Å. At a charge of 0, it has 4 Se at 2.66 Å, where Zn had 4 Se at 2.47 Å.", "At a charge of −2 it can rearrange, but the best such structure that was found misses being stable by 0.35 eV where it comes nearest: it has 1 Zn at 2.49 Å and 3 Se at 2.66 to 2.84 Å, where Zn had 4 Se at 2.47 Å (of which 1 Se is now 3.25 Å away), and lies 0.7 Å off the site, and one Zn atom has moved 1.2 Å towards the defect's site.", "The defect's own relaxation in DD-RSH-CAM gained 0.01 eV at +2, 0.03 eV at +1, 0.01 eV at 0, 0.01 eV at −1, 0.04 eV at −2, 0.04 eV at −3 and 0.41 eV at −4.", "Of that relaxation, 0.11 eV is the correction for the cell's size, mostly for the ions' polarisation beyond it. The motion and its forces are only those within the cell. By the forces that set off that motion, the phonons' mean energy is 26 meV, and so the Huang–Rhys factor is 27. That makes the band 0.32 eV wide at half its height in the cold, and 0.46 eV at 300 K. The two states' parabolas cross 0.37 eV up, which is the classical barrier to capture without light. Any error in DD-RSH-CAM's gap passes into these energies. Stiff modes rule the phonons' mean energy, so the Huang–Rhys factor is a lower bound. This hybrid's light, as it's calculated here, wasn't checked against measurement.", "The charge +1 is stable by only 0.10 eV, which is within this method's error, so it may not be stable at all."]}, "run_times": ["HSE06 single point, with a search for lower states, in our DFT code, 2 runs (48 atoms): 113 to 183 s each on 8 vCPUs (AMD EPYC, Intel Xeon).", "HSE06 relaxation, with a search for lower states, in our DFT code, 8 runs (48 atoms): 54 to 440 s each on 8 vCPUs (AMD EPYC, Intel Xeon).", "HSE06 band edges of the host in our DFT code (8 atoms): 8 s on 16 vCPUs (AMD EPYC).", "HSE06 relaxation of the host's own cell in our DFT code (8 atoms): 14 s on 8 vCPUs (AMD EPYC).", "HSE06 band edges of the host in our DFT code (8 atoms): 13 s on 8 vCPUs (AMD EPYC).", "DD-RSH-CAM single point, with a search for lower states, in our DFT code, 2 runs (48 atoms): 151 to 201 s each on 8 vCPUs (AMD EPYC).", "DD-RSH-CAM relaxation, with a search for lower states, in our DFT code, 9 runs (48 atoms): 108 to 655 s each on 8 vCPUs (AMD EPYC, Intel Xeon).", "DD-RSH-CAM band edges of the host in our DFT code (8 atoms): 13 s on 16 vCPUs (AMD EPYC).", "DD-RSH-CAM relaxation of the host's own cell in our DFT code (8 atoms): 32 s on 8 vCPUs (Intel Xeon).", "DD-RSH-CAM band edges of the host in our DFT code (8 atoms): 18 s on 8 vCPUs (Intel Xeon).", "HSE06 single point of a reference in our DFT code, 2 runs (2 atoms): 15 to 16 s each on 8 vCPUs (AMD EPYC).", "r²SCAN single point, with a search for lower states, in our DFT code, 4 runs (48 atoms): 40 to 113 s each on 8 vCPUs (AMD EPYC, Intel Xeon).", "r²SCAN single point of a reference in our DFT code, 2 runs (2 atoms): 3 to 4 s each on 8 vCPUs (AMD EPYC).", "G₀W₀ of the host in our DFT code (8 atoms): 21 s on 16 vCPUs (Intel Xeon).", "G₀W₀ of a doped supercell in our DFT code, 2 runs (48 atoms): 187 to 412 s each on 16 vCPUs (AMD EPYC, Intel Xeon)."]}